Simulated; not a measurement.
{"film": "amorphous In–Ga–Zn oxide (In:Ga:Zn = 1:2:1)", "defect": "one H in an oxygen vacancy", "method": "Plane-wave PAW DFT in VASP 6.6.1, with the potentials In_d, Ga_d_GW, Zn, O and H, at 450 eV, in a periodic amorphous cell of about 72 metal atoms, made self-consistent at the one k-point (¼, ¼, ¼). Each run begins with a rough one in PBEsol, which in a charged cell gives a BRMIX warning, as it starts from neutral atoms. Every run is a single point at a structure that r²SCAN relaxed in our DFT code, in a cell that a learned potential had quenched. A defect's structure is a minimum from a search about one site. It needn't be the lowest there, nor its charge the stable one. The cell has one defect for about 100 O, and a uniform background cancels any charge. Its O are matched to the perfect film's by the least movement, which also names any vacant site, and a distance from the defect is from the nearest of that site and its H. r²SCAN and LAK are meta-GGAs, and HSE06 is a screened hybrid. A hyperfine coupling, as ESR or ENDOR sees it, is between the cell's one unpaired electron and a nucleus, with the atoms at rest, scalar relativity and no spin–orbit coupling. It has an isotropic (Fermi contact) part and a dipolar one, and its principal values include both. The core's polarisation is included for O, and left out for the metals. The nuclear g-factors are 5.586 for ¹H, −0.758 for ¹⁷O, 1.231 for ¹¹⁵In, 1.344 for ⁶⁹Ga and 0.350 for ⁶⁷Zn, from PySCF's table. An atom's spin is that within its own sphere, so the atoms' spins add up to less than one, and H's small sphere holds only about 37% of a neutral H atom's. The spread is the share of the atoms over which the spin lies, by the participation ratio of their spins' sizes. The pattern's standard deviation is that in field of all the ESR lines together, resolved splittings included, from the couplings of all the cell's In, Ga and H, taken as those isotopes, over all directions, at a g of 2 and in a much greater field. It isn't one line's width, and where one nucleus gives most of it, ESR may see separate lines. In, Ga and Zn count as bonded to O within 2.65, 2.35 and 2.5 Å, and to H within 2.45, 2.2 and 2.25, and H to O within 1.3.", "film's_making": "The film is modelled by 8 cubic, periodic and stoichiometric cells of 171 atoms, with no surface and no hydrogen of their own. A learned potential cooled each from a melt, at 10 K/ps from 1,900 to 700 K, at no pressure. r²SCAN relaxed the cells to zero pressure, though a cube keeps a shear stress of about 1 GPa, and aged them: it put a vacancy (neutral, and +2) or a proton at each O, or a hydride beside each metal atom, relaxed, undid that and relaxed again, and kept any form that was over 0.04 eV lower with no O–O or metal–metal bond. A wider search can still find lower ones. A sputtered or ALD film isn't made so, and its structure may differ.", "known_errors": "Such a form is almost never the stable one, and many sites have none. Of about 2,100, 99% lay over the mean of the two neighbouring charges in HSE06, and a neutral H atom by 1.7 to 3.2 eV. In eight small radicals in r²SCAN, each element's largest principal values were on average within 3% of those of PySCF with all electrons. In another, whose spin lies in a p orbital of O, r²SCAN's isotropic part there was 50% too large, and HSE06's 4%. At a Zn with spin in its d shell, the core's term that is left out can exceed the isotropic coupling. In six defects' cells in r²SCAN, four k-points moved the largest isotropic coupling by at most 3%, though in three the gap closed, so a larger cell, which wasn't tried, might not hold the electron so. LAK's and HSE06's values are at r²SCAN's structure, and would differ at their own. No second code has repeated a film.", "lab_check": "Against the largest principal values at ten nuclei, of interstitial Zn in ZnSe, H in CaF₂, muonium in MgO and the radicals ZnH, GaO and InO, HSE06's median miss was 5%, with eight within 30%, which passes our bars of 15% and three quarters. r²SCAN's was 5%, and LAK's 6%. But the only Ga and In among them, in GaO and InO, were 46 and 68% too small in HSE06, 30 and 44% in r²SCAN, and 10 and 12% in LAK. We found no measured coupling of a vacancy, or in a film.", "series": "Hyperfine couplings: single H atoms in oxygen vacancies in amorphous In–Ga–Zn oxide (In:Ga:Zn = 1:2:1)", "cell": {"name": "cell 1, site 142", "atoms_with_no_defect": "In18 Ga36 Zn18 O99", "side_Å": 12.86, "film's_density_g/cm³": 5.66}, "charge": "0", "hydrogen_is": "H on metal", "metals_about_the_vacant_site_in_the_perfect_film": "InGa2", "atoms_within_4_Å_of_the_defect_or_described_below,_by_their_numbers_in_this_cell,_xyz_in_Å": "the vacant site: 0.09 0.08 0.29; H 170: 0.00 0.00 0.00; Ga 33: -0.12 -1.32 -0.92; O 167: 2.47 -0.61 -0.20; In 8: -1.48 2.10 0.21; O 94: -1.85 -1.78 -0.65; Ga 36: 2.51 0.31 1.37; O 110: 1.52 1.67 1.99; O 165: 0.41 -0.70 -2.61; In 6: 2.06 0.51 -1.94; O 122: 0.75 -2.96 -0.97; O 95: -1.50 2.23 -1.88; O 91: 1.38 2.44 -2.00; Zn 54: -3.39 -0.80 -0.43; O 108: -3.41 1.03 0.17; In 16: 0.20 1.57 3.58; O 155: -0.80 -0.38 3.80; O 79: 2.65 -0.83 2.84; O 106: -1.96 -2.66 2.17; In 4: -2.70 3.66 2.83; O 134: -0.72 4.23 -0.12", "electrons": "one more than O²⁻, OH⁻, H⁻ and H₂ need", "spin's_spread": {"r²SCAN": 0.025, "LAK": 0.025, "HSE06": 0.021}, "atom_with_the_most_spin_in_its_sphere": {"r²SCAN": "In 8", "LAK": "In 8", "HSE06": "In 8"}, "nuclei,_which_are_any_H_and_the_atoms_with_the_most_spin_or_contact_density": [{"nucleus": "¹H of atom 170", "neighbours_(and_how_many_O_each_metal_has)": "Ga at 1.61 Å (3 O); nearest O at 2.55 and 2.64 Å", "spin_in_s,_p_and_d": {"r²SCAN": "0.007 0.001 0.000", "LAK": "0.007 0.002 0.000", "HSE06": "0.006 0.001 0.000"}, "isotropic_coupling_MHz": {"r²SCAN": 29.3, "LAK": 27.8, "HSE06": 23.9}, "principal_values_MHz": {"r²SCAN": [24.2, 24.4, 39.5], "LAK": [22.6, 22.8, 38.1], "HSE06": [18.5, 18.7, 34.5]}}, {"nucleus": "¹¹⁵In of atom 8", "neighbours": "O at 2.10, 2.21, 2.28 and 2.46 Å; nearest metal Ga at 2.87 Å", "from_the_defect_Å": 2.55, "in_the_perfect_film": "O at 2.06, 2.10, 2.17, 2.20 and 2.44 Å; nearest metal Ga at 2.95 Å", "moved_from_there_Å": 0.44, "spin_in_s,_p_and_d": {"r²SCAN": "0.231 0.094 -0.005", "LAK": "0.244 0.097 -0.009", "HSE06": "0.266 0.089 -0.001"}, "isotropic_coupling_MHz": {"r²SCAN": 7409, "LAK": 7766, "HSE06": 7665}, "principal_values_MHz": {"r²SCAN": [7318, 7328, 7582], "LAK": [7665, 7679, 7953], "HSE06": [7570, 7582, 7843]}}, {"nucleus": "¹⁷O of atom 134", "neighbours_(and_how_many_O_each_metal_has)": "Ga at 1.87 Å (4 O), Ga at 2.03 Å (6 O), Zn at 2.11 Å (4 O), In at 2.28 Å (4 O)", "from_the_defect_Å": 4.24, "in_the_perfect_film": "Ga at 1.85 Å (4 O), Ga at 1.90 Å (5 O), Zn at 2.18 Å (4 O), In at 2.44 Å (5 O)", "moved_from_there_Å": 0.16, "spin_in_s,_p_and_d": {"r²SCAN": "0.007 0.063 0.000", "LAK": "0.007 0.067 0.000", "HSE06": "0.007 0.063 0.000"}, "isotropic_coupling_MHz": {"r²SCAN": -59.5, "LAK": -62.1, "HSE06": -60.2}, "principal_values_MHz": {"r²SCAN": [-47.0, -47.1, -84.2], "LAK": [-49.7, -50.0, -86.5], "HSE06": [-47.5, -47.8, -85.3]}}, {"nucleus": "¹⁷O of atom 108", "neighbours_(and_how_many_O_each_metal_has)": "Zn at 1.93 Å (4 O), Ga at 1.99 Å (5 O), In at 2.15 Å (5 O), In at 2.21 Å (4 O)", "from_the_defect_Å": 3.57, "in_the_perfect_film": "Zn at 1.99 Å (5 O), Ga at 2.09 Å (5 O), In at 2.11 Å (6 O), In at 2.20 Å (5 O)", "moved_from_there_Å": 0.53, "spin_in_s,_p_and_d": {"r²SCAN": "0.006 0.052 0.000", "LAK": "0.006 0.055 0.000", "HSE06": "0.007 0.053 0.000"}, "isotropic_coupling_MHz": {"r²SCAN": -55.7, "LAK": -56.8, "HSE06": -57.7}, "principal_values_MHz": {"r²SCAN": [-45.2, -45.3, -76.5], "LAK": [-46.6, -46.7, -77.1], "HSE06": [-46.9, -47.2, -79.0]}}, {"nucleus": "⁶⁹Ga of atom 33", "neighbours": "O at 1.80, 1.86 and 1.88 Å; H at 1.61 Å; nearest metal In at 3.02 Å", "from_the_defect_Å": 1.61, "in_the_perfect_film": "O at 1.79, 1.86, 1.86 and 1.90 Å; nearest metal In at 3.11 Å", "moved_from_there_Å": 0.07, "spin_in_s,_p_and_d": {"r²SCAN": "0.012 0.015 0.002", "LAK": "0.013 0.016 0.002", "HSE06": "0.012 0.015 0.002"}, "isotropic_coupling_MHz": {"r²SCAN": 239, "LAK": 248, "HSE06": 227}, "principal_values_MHz": {"r²SCAN": [229, 230, 259], "LAK": [237, 238, 270], "HSE06": [217, 217, 246]}}, {"nucleus": "¹¹⁵In of atom 4", "neighbours": "O at 2.07, 2.08, 2.12, 2.14 and 2.18 Å; nearest metal Zn at 2.87 Å", "from_the_defect_Å": 5.19, "in_the_perfect_film": "O at 2.06, 2.07, 2.10, 2.12 and 2.23 Å; nearest metal Zn at 2.88 Å", "moved_from_there_Å": 0.26, "spin_in_s,_p_and_d": {"r²SCAN": "0.001 0.002 0.003", "LAK": "0.000 0.001 0.003", "HSE06": "0.002 0.002 0.002"}, "isotropic_coupling_MHz": {"r²SCAN": 37.2, "LAK": 7.4, "HSE06": 44.1}, "principal_values_MHz": {"r²SCAN": [31.7, 33.0, 46.8], "LAK": [1.9, 3.3, 16.9], "HSE06": [38.1, 39.3, 55.0]}}, {"nucleus": "¹¹⁵In of atom 16", "neighbours": "O at 2.07, 2.11, 2.21, 2.23 and 2.28 Å; nearest metal Ga at 2.98 Å", "from_the_defect_Å": 3.61, "in_the_perfect_film": "O at 2.10, 2.11, 2.12, 2.14 and 2.20 Å; nearest metal Ga at 3.04 Å", "moved_from_there_Å": 0.18, "spin_in_s,_p_and_d": {"r²SCAN": "0.001 0.000 0.001", "LAK": "0.001 -0.001 0.001", "HSE06": "0.001 0.000 0.001"}, "isotropic_coupling_MHz": {"r²SCAN": 44.9, "LAK": 20.5, "HSE06": 39.1}, "principal_values_MHz": {"r²SCAN": [42.6, 43.8, 48.2], "LAK": [18.4, 19.5, 23.5], "HSE06": [36.5, 37.6, 43.1]}}], "ESR_pattern's_standard_deviation_mT": {"whole": {"r²SCAN": 760.4, "LAK": 797.0, "HSE06": 786.7}, "without_the_nucleus_that_adds_most": {"r²SCAN": 12.0, "LAK": 10.6, "HSE06": 11.4}}, "run_times": ["r²SCAN single point with spin, and hyperfine couplings, in VASP (171 atoms): 1,664 s on 16 vCPUs (AMD EPYC).", "LAK single point with spin, and hyperfine couplings, in VASP (171 atoms): 2,033 s on 16 vCPUs (AMD EPYC).", "HSE06 single point with spin, and hyperfine couplings, in VASP (171 atoms): 3,830 s on 32 vCPUs (Intel Xeon)."]}